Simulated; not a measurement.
{"formula": "RbSm2CuS4", "space_group": "Cmcm", "property": "band gap", "method": {"name": "HSE06, without phonons or spin–orbit coupling", "program": "our DFT code", "known_error": "In our tests on 80 compounds of Cu or Ag, HSE06 missed the measured gap by 0.35 eV on average, and was usually too narrow."}, "notes": ["Real 4f levels can lie within the gap, and absorb light below it.", "Coordinates of k are in the reciprocal axes of the conventional cell.", "The remaining notes are on the crystal's structure and ground state.", "Sm is calculated as trivalent, with its 4f electrons held in the core, so their moment and levels are left out. Its PAW file is pslibrary's, regenerated with an added f projector that was set by agreement with VASP.", "Sm's empty 4f level may really lie below the conduction band, and narrow the gap."], "structure": {"cell": {"a": 4.04, "b": 13.947, "c": 13.92}, "sites": [["Rb", "4c", 0, 0.1059, 0.25], ["Sm", "8f", 0, 0.3654, 0.0615], ["Cu", "4c", 0, 0.8346, 0.25], ["S", "4a", 0, 0, 0], ["S", "4c", 0, 0.4236, 0.25], ["S", "8f", 0, 0.2605, 0.6118]], "relaxed_in": "r²SCAN", "starting_structure": "a measured one from the Crystallography Open Database"}, "values": {"band_gap_eV": 1.86, "gap_type": "indirect", "valence_top_at": "Γ", "conduction_bottom_at": "zone-boundary point k = (0, 1, 0)", "least_direct_gap_eV": 1.97, "least_direct_gap_at": "zone-boundary point k = (0, 1, 0)"}, "ground_state": {"method": "r²SCAN", "program": "our DFT code", "energy_above_hull_meV_per_atom": 0, "band_gap_eV": 1.12, "magnetic_order_without_4f_moments": "none"}, "run_times": {"this_property": ["Our DFT code, HSE06 single point with band energies (16 atoms, 40 k-points, bands at 2 k-points): 1.7 min on 32 vCPUs (AMD EPYC)."]}}